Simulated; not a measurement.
{"material": "Re(0001) on YOF(0001) (rhombohedral oxyfluoride structure)", "family": "metal films on oxides and halides", "design": {"metal": "Re(0001)", "substrate": "YOF(0001)"}, "interface": "Re(0001) on YOF(0001) (rhombohedral oxyfluoride structure)", "metal_structure": "hcp", "model": "A clean film on a clean face, at 0 K. It is strained to a common cell with at least six of its atoms to a layer, and never to a smaller one or a multiple of that, even where the two lattices match, so it usually meets the face at many different sites. The work of adhesion is the work to part them, or twice the metal's surface energy if that is less. The contact angle follows from it by the Young–Dupré equation.", "method": "r²SCAN+rVV10 with PAW at 450 eV, in the DFT code. The learned potential PET-MAD searched for the face's reconstruction and the film's placing, and DFT relaxed the lowest that it found, with the ceramic's lower half held and the film's outer layers rigid. There is no dipole correction. Each material's crystal and surface energy, and an insulator's band edges, were calculated once beforehand, and aren't among this design's timed runs.", "check_against_measurements": {"summary": "The work of adhesion was compared with published wetting, mostly read at second hand (Harding 1970, Ogino 1973, Li 1992, Gladkikh 2015, and others). Nearly all is of liquid drops, whose works were divided by 0.78, the median ratio of the liquids' measured tensions to the calculated surface energies. On 46 pairs, changes were 0.73 J/m² off, against 0.84 for predicting none, but changes of substrate alone were no better than predicting none, and Fe, Co and Ni on silica came out about 1 J/m² too low. So the least change is supported only for a change of metal. A single contact angle, fitted to all pairs, does better, at 0.60. Pairs that reacted in the laboratory were left out, though some are allowed here, such as Ti on MgO. The angle was not scored, and the height and the barrier are unchecked. Three pairs that were found later, on Y₂O₃ and BaTiO₃, were missed by 0.4 to 0.6 J/m², and leave those figures nearly as they are. Only 16 of the listed crystals were compared, so the rest are unchecked, as are films of Sb, Bi and compounds.", "properties": {"work of adhesion": {"bar": "missed, with an error in a change of 0.73 J/m² where at most 0.45 was allowed, and 73% of signs right where 80% were needed", "least_change_taken_as_resolved": "0.8 J/m²"}}, "failed": {"a work of adhesion's change between two substrates": "an error in a change of 0.68 J/m², against a bar of 0.45 and 0.60 for predicting no change"}}, "work_of_adhesion_J_per_m2": 0.59, "work_to_part_J_per_m2": 0.59, "work_to_part_before_sides_relax_J_per_m2": 0.68, "work_to_part_by_PET_MAD_J_per_m2": 0.51, "given_back_as_sides_relax_J_per_m2": {"film": 0.05, "ceramic": 0.03}, "contact_angle_degrees": 145, "metal_surface_energy_J_per_m2": 3.21, "ceramic_surface_energy_mean_of_both_faces_J_per_m2": 0.68, "first_layer_above_highest_ceramic_atom_angstrom": 2.42, "first_layer_to_nearest_ceramic_atom": {"Re–F": {"least_angstrom": 2.35, "mean_angstrom": 2.81, "film_atoms": 13, "film_atoms_near_the_least": 7, "near_means_within_angstrom": 0.35}, "Re–Y": {"least_angstrom": 3.59, "mean_angstrom": 3.76, "film_atoms": 13, "film_atoms_near_the_least": 12, "near_means_within_angstrom": 0.35}, "Re–O": {"least_angstrom": 4.07, "mean_angstrom": 4.27, "film_atoms": 13, "film_atoms_near_the_least": 12, "near_means_within_angstrom": 0.35}}, "in_the_top_angstrom_of_a_cell_of_the_bare_face": "1 F", "area_angstrom2": 86.9, "film_principal_strains": [0.0093, 0.0093], "angle_as_laid_between_film_shortest_in_plane_bond_and_face_shortest_repeat_degrees": 5.2, "k_mesh": [3, 3, 1], "electron_barrier_with_HSE06_edges_eV": 3.04, "ceramic_HSE06_gap_on_its_mesh_eV": 6.66, "barrier_range_over_the_middle_atoms_eV": 0.17, "barrier_definition": "The bulk's HSE06 conduction edge, lined up on the electrostatic potential at the slab's middle atoms, less the slab's r²SCAN+rVV10 Fermi level. The range is the span of those atoms' line-ups. That span is between single sites of a thin, relaxed slab, and isn't the mean's error. In 173 test designs the innermost atoms alone moved the mean by at most about 0.25 eV.", "bulk_HSE06_and_r2SCAN_edges_seconds_on_16_CPUs": 13, "crystals": ["YOF is indexed in R-3m, with a = 3.786 Å, c = 18.834 Å, as DFT relaxed it. It started from the Crystallography Open Database's entry 2106385, which PET-MAD relaxed first."], "structure_relaxed_by_PET_MAD": {"cell_angstrom": [[-1.893, 9.836, 0.0], [-7.572, -6.558, 0.0], [0.0, 0.0, 31.152]], "elements": ["F", "F", "F", "F", "F", "F", "F", "Y", "Y", "Y", "Y", "Y", "Y", "Y", "O", "O", "O", "O", "O", "O", "O", "O", "O", "O", "O", "O", "O", "O", "Y", "Y", "Y", "Y", "Y", "Y", "Y", "F", "F", "F", "F", "F", "F", "F", "F", "F", "F", "F", "F", "F", "F", "Y", "Y", "Y", "Y", "Y", "Y", "Y", "O", "O", "O", "O", "O", "O", "O", "O", "O", "O", "O", "O", "O", "O", "Y", "Y", "Y", "Y", "Y", "Y", "Y", "F", "F", "F", "F", "F", "F", "F", "Re", "Re", "Re", "Re", "Re", "Re", "Re", "Re", "Re", "Re", "Re", "Re", "Re", "Re", "Re", "Re", "Re", "Re", "Re", "Re", "Re", "Re", "Re", "Re", "Re", "Re", "Re", "Re", "Re", "Re", "Re", "Re", "Re", "Re", "Re", "Re", "Re", "Re", "Re", "Re", "Re", "Re", "Re", "Re", "Re", "Re", "Re", "Re", "Re", "Re", "Re", "Re"], "positions_angstrom": [[-7.573, -0.001, 5.5], [-5.68, 3.278, 5.5], [-3.787, 6.556, 5.5], [-5.68, -3.28, 5.5], [-3.787, -0.001, 5.5], [-1.894, 3.278, 5.5], [-1.894, 9.835, 5.5], [-5.68, 1.092, 6.562], [-3.786, 4.37, 6.562], [-1.894, 7.649, 6.562], [-3.786, -2.187, 6.562], [-1.894, 1.092, 6.562], [-7.572, -2.187, 6.562], [-7.572, 4.37, 6.562], [-3.787, 2.185, 7.126], [-1.894, 5.464, 7.126], [-7.573, 2.185, 7.126], [-1.894, -1.094, 7.126], [-7.573, -4.373, 7.126], [-5.68, -1.094, 7.126], [-5.68, 5.464, 7.126], [-5.679, 1.092, 8.813], [-3.786, 4.371, 8.813], [-1.893, 7.65, 8.813], [-3.786, -2.187, 8.813], [-1.893, 1.092, 8.813], [-7.572, -2.187, 8.813], [-7.572, 4.371, 8.813], [-3.786, 2.185, 9.375], [-1.893, 5.464, 9.375], [-7.572, 2.185, 9.375], [-1.893, -1.094, 9.375], [-7.572, -4.372, 9.375], [-5.679, -1.094, 9.375], [-5.679, 5.464, 9.375], [-7.572, 0.0, 10.426], [-5.679, 3.279, 10.426], [-3.786, 6.558, 10.426], [-5.679, -3.279, 10.426], [-3.786, 0.0, 10.426], [-1.893, 3.279, 10.426], [0.0, 0.0, 10.426], [-3.791, 2.176, 11.841], [-1.889, 5.473, 11.842], [-7.572, 2.178, 11.841], [-1.884, -1.088, 11.841], [-7.583, -4.363, 11.841], [-5.69, -1.089, 11.842], [-5.681, 5.466, 11.851], [-7.576, 0.001, 12.858], [-5.689, 3.278, 12.838], [-3.785, 6.556, 12.838], [-5.682, -3.271, 12.837], [-3.785, 0.006, 12.854], [-1.896, 3.273, 12.855], [-1.904, 9.842, 12.853], [-5.686, 1.078, 13.455], [-3.772, 4.355, 13.425], [-1.881, 7.659, 13.455], [-3.783, -2.161, 13.424], [-1.898, 1.094, 13.457], [-7.59, -2.175, 13.454], [-7.599, 4.366, 13.424], [-7.576, -0.0, 15.229], [-5.695, 3.289, 15.099], [-3.791, 6.545, 15.098], [-5.67, -3.271, 15.096], [-3.774, 0.03, 15.204], [-1.88, 3.25, 15.208], [-1.931, 9.842, 15.204], [-5.683, 1.127, 15.685], [-3.803, 4.376, 15.668], [-1.924, 7.64, 15.684], [-3.785, -2.197, 15.669], [-1.9, 1.091, 15.72], [-7.548, -2.201, 15.685], [-7.568, 4.384, 15.668], [-3.955, 2.322, 16.83], [-2.037, 5.451, 16.81], [-7.535, 2.307, 16.799], [-1.932, -1.293, 16.825], [-7.371, -4.293, 16.838], [-5.599, -1.2, 16.809], [-5.688, 5.466, 16.733], [-13.273, -1.08, 18.954], [-11.644, 1.239, 19.021], [-14.478, 1.485, 19.03], [-7.318, 3.148, 19.03], [-10.076, 3.446, 19.113], [-12.843, 3.724, 19.115], [-8.046, 10.492, 19.129], [-8.524, 5.726, 19.013], [-11.22, 5.983, 19.115], [-13.97, 6.189, 19.02], [-9.652, 8.282, 19.129], [-10.447, -1.317, 19.033], [-8.87, 0.942, 19.131], [-11.835, -0.42, 21.114], [-10.241, 1.856, 21.186], [-12.98, 2.091, 21.148], [-13.417, -2.655, 21.112], [-8.592, 4.144, 21.144], [-11.378, 4.384, 21.21], [-14.136, 4.664, 21.185], [-6.99, 6.39, 21.112], [-9.756, 6.632, 21.184], [-12.562, 6.917, 21.148], [-8.155, 8.913, 21.203], [-10.96, 9.165, 21.205], [-7.446, 1.632, 21.204], [-13.268, -1.079, 23.427], [-11.667, 1.191, 23.427], [-14.433, 1.443, 23.427], [-7.298, 3.208, 23.427], [-10.065, 3.461, 23.427], [-12.832, 3.713, 23.427], [-8.026, 10.523, 23.427], [-8.463, 5.731, 23.427], [-11.23, 5.983, 23.427], [-13.996, 6.235, 23.427], [-9.628, 8.253, 23.427], [-10.502, -1.331, 23.427], [-8.9, 0.939, 23.427], [-11.812, -0.406, 25.652], [-10.21, 1.863, 25.652], [-12.977, 2.116, 25.652], [-13.414, -2.676, 25.652], [-8.609, 4.133, 25.652], [-11.376, 4.386, 25.652], [-14.142, 4.638, 25.652], [-7.007, 6.403, 25.652], [-9.774, 6.655, 25.652], [-12.54, 6.908, 25.652], [-8.172, 8.925, 25.652], [-10.939, 9.178, 25.652], [-7.444, 1.611, 25.652]]}, "structure_relaxed_by_DFT": {"cell_angstrom": [[-1.893, 9.836, 0.0], [-7.572, -6.558, 0.0], [0.0, 0.0, 31.152]], "elements": ["F", "F", "F", "F", "F", "F", "F", "Y", "Y", "Y", "Y", "Y", "Y", "Y", "O", "O", "O", "O", "O", "O", "O", "O", "O", "O", "O", "O", "O", "O", "Y", "Y", "Y", "Y", "Y", "Y", "Y", "F", "F", "F", "F", "F", "F", "F", "F", "F", "F", "F", "F", "F", "F", "Y", "Y", "Y", "Y", "Y", "Y", "Y", "O", "O", "O", "O", "O", "O", "O", "O", "O", "O", "O", "O", "O", "O", "Y", "Y", "Y", "Y", "Y", "Y", "Y", "F", "F", "F", "F", "F", "F", "F", "Re", "Re", "Re", "Re", "Re", "Re", "Re", "Re", "Re", "Re", "Re", "Re", "Re", "Re", "Re", "Re", "Re", "Re", "Re", "Re", "Re", "Re", "Re", "Re", "Re", "Re", "Re", "Re", "Re", "Re", "Re", "Re", "Re", "Re", "Re", "Re", "Re", "Re", "Re", "Re", "Re", "Re", "Re", "Re", "Re", "Re", "Re", "Re", "Re", "Re", "Re", "Re"], "positions_angstrom": [[-7.573, -0.001, 5.5], [-5.68, 3.278, 5.5], [-3.787, 6.556, 5.5], [-5.68, -3.28, 5.5], [-3.787, -0.001, 5.5], [-1.894, 3.278, 5.5], [-1.894, 9.835, 5.5], [-5.68, 1.092, 6.562], [-3.786, 4.37, 6.562], [-1.894, 7.649, 6.562], [-3.786, -2.187, 6.562], [-1.894, 1.092, 6.562], [-7.572, -2.187, 6.562], [-7.572, 4.37, 6.562], [-3.787, 2.185, 7.126], [-1.894, 5.464, 7.126], [-7.573, 2.185, 7.126], [-1.894, -1.094, 7.126], [-7.573, -4.373, 7.126], [-5.68, -1.094, 7.126], [-5.68, 5.464, 7.126], [-5.679, 1.092, 8.813], [-3.786, 4.371, 8.813], [-1.893, 7.65, 8.813], [-3.786, -2.187, 8.813], [-1.893, 1.092, 8.813], [-7.572, -2.187, 8.813], [-7.572, 4.371, 8.813], [-3.786, 2.185, 9.375], [-1.893, 5.464, 9.375], [-7.572, 2.185, 9.375], [-1.893, -1.094, 9.375], [-7.572, -4.372, 9.375], [-5.679, -1.094, 9.375], [-5.679, 5.464, 9.375], [-7.572, 0.0, 10.426], [-5.679, 3.279, 10.426], [-3.786, 6.558, 10.426], [-5.679, -3.279, 10.426], [-3.786, 0.0, 10.426], [-1.893, 3.279, 10.426], [0.0, 0.0, 10.426], [-3.79, 2.178, 11.786], [-1.886, 5.47, 11.788], [-7.573, 2.177, 11.788], [-1.885, -1.093, 11.786], [-7.578, -4.365, 11.786], [-5.688, -1.089, 11.788], [-5.679, 5.464, 11.794], [-7.573, 0.0, 12.84], [-5.683, 3.276, 12.816], [-3.782, 6.555, 12.816], [-5.68, -3.274, 12.815], [-3.786, 0.008, 12.829], [-1.887, 3.273, 12.83], [-1.902, 9.834, 12.83], [-5.684, 1.086, 13.403], [-3.772, 4.359, 13.375], [-1.886, 7.652, 13.405], [-3.782, -2.168, 13.373], [-1.895, 1.093, 13.392], [-7.578, -2.179, 13.403], [-7.59, 4.365, 13.374], [-7.572, -0.001, 15.132], [-5.687, 3.293, 15.045], [-3.795, 6.544, 15.044], [-5.666, -3.279, 15.042], [-3.774, 0.028, 15.109], [-1.874, 3.25, 15.111], [-1.928, 9.838, 15.11], [-5.68, 1.119, 15.655], [-3.792, 4.371, 15.625], [-1.916, 7.639, 15.655], [-3.784, -2.191, 15.623], [-1.897, 1.092, 15.663], [-7.55, -2.198, 15.654], [-7.57, 4.378, 15.625], [-3.883, 2.28, 16.683], [-1.995, 5.438, 16.67], [-7.549, 2.289, 16.664], [-1.93, -1.223, 16.682], [-7.433, -4.33, 16.696], [-5.602, -1.174, 16.673], [-5.684, 5.468, 16.68], [-13.271, -1.085, 19.026], [-11.646, 1.227, 19.073], [-14.486, 1.471, 19.088], [-7.305, 3.144, 19.092], [-10.061, 3.441, 19.148], [-12.851, 3.708, 19.148], [-8.05, 10.495, 19.19], [-8.517, 5.723, 19.068], [-11.226, 5.992, 19.148], [-13.976, 6.189, 19.074], [-9.645, 8.278, 19.189], [-10.452, -1.311, 19.092], [-8.874, 0.93, 19.191], [-11.832, -0.412, 21.139], [-10.232, 1.862, 21.204], [-12.984, 2.093, 21.168], [-13.411, -2.668, 21.138], [-8.596, 4.136, 21.17], [-11.38, 4.38, 21.203], [-14.134, 4.645, 21.204], [-7.004, 6.386, 21.136], [-9.772, 6.633, 21.202], [-12.558, 6.914, 21.171], [-8.163, 8.902, 21.226], [-10.964, 9.17, 21.229], [-7.439, 1.626, 21.228], [-13.272, -1.083, 23.468], [-11.67, 1.187, 23.468], [-14.437, 1.439, 23.468], [-7.302, 3.204, 23.468], [-10.069, 3.456, 23.468], [-12.835, 3.709, 23.468], [-8.03, 10.518, 23.468], [-8.467, 5.726, 23.468], [-11.234, 5.979, 23.468], [-14.0, 6.231, 23.468], [-9.632, 8.249, 23.468], [-10.506, -1.336, 23.468], [-8.904, 0.934, 23.468], [-11.816, -0.411, 25.693], [-10.214, 1.859, 25.693], [-12.981, 2.111, 25.693], [-13.418, -2.681, 25.693], [-8.613, 4.129, 25.693], [-11.379, 4.381, 25.693], [-14.146, 4.634, 25.693], [-7.011, 6.399, 25.693], [-9.778, 6.651, 25.693], [-12.544, 6.904, 25.693], [-8.176, 8.921, 25.693], [-10.942, 9.173, 25.693], [-7.448, 1.607, 25.693]]}, "run_times": ["search of a film's placings with PET-MAD (136 atoms): 105 s on 16 vCPUs (AMD EPYC).", "r²SCAN+rVV10 relaxation of a slab, 5 runs (52 to 136 atoms): 55 to 382 s each on 16 vCPUs (AMD EPYC, Intel Xeon).", "r²SCAN+rVV10 levels of a slab (136 atoms): 205 s on 16 vCPUs (Intel Xeon)."]}